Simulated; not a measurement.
{"material": "amorphous As₂₈In₁₉Te₅₃", "family": "selector and phase-change alloys", "design": {"base": "Te", "second": "In", "second_percent": 19, "third": "As", "third_percent": 28, "fourth": null, "fourth_percent": 0}, "nominal_atomic_percent": {"As": 28.0, "In": 19.0, "Te": 53.0}, "method": "One cell of this glass, which learned potentials quenched from the melt and DFT then relaxed. One cell's values scatter about the glass's. The melts were cooled under a load, which was chosen to bring six trial glasses near their measured densities. So fast a quench leaves more disorder than a real glass has, and the composition may really crystallise or unmix. VASP then calculated the cells in r²SCAN+rVV10 at one k-point, without spin. A cell counts as relaxed if no force is over 0.15 eV/Å. A learned potential proposes how the ions follow a strain or a field, and directions in which it slides are pinned. That can leave one cell's modulus a fifth too high. The moduli are Voigt's averages, an upper bound. Neighbours are counted within 0.4 Å of the sum of their covalent radii but not across four-membered rings, and their means are over the atoms. The mean bond length averages each kind of bond's median. The formation energy is from the elements' crystals and molecules, whose runs had their own cutoff and k-meshes, with no correction. The electrons' responses are plain r²SCAN's. The spectrum is of independent electrons on a finer mesh, with the empty bands raised by HSE06's shift. Tauc's line is fitted where α is 100,000 to 400,000 per cm. The index is at 1550 nm, from that spectrum alone. The index leaves out the defects' absorption, below the Tauc gap or under 0.25 eV in r²SCAN. A nearly gapless cell's index can be a fifth from the others'.", "check_against_measurements": {"summary": "Against measurements on chalcogenide films and glasses, this method's mean error, and its root-mean-square error in a change, were: density 3% low and 4% (32 cases, and 1 with no value); Young's modulus 14% low and 20% (32 cases); index 7% high and 11% (18 cases); dielectric constant κ 4% high and 24% (8 cases, and 2 with no value); Tauc gap 22% low and 29% (27 cases). Over amorphous materials of all sorts, they were 1% high and 2% for 50 bond lengths, and 1% high and 13% for 53 coordination numbers. Between like materials the Tauc gap did no better than predicting no change. There were too few cases to judge dielectric constant κ. No formation energy or thermal conductivity was compared.", "properties": {"density": {"bar": "met", "least_change_taken_as_resolved": "10%"}, "Young's modulus": {"bar": "missed, with an error in a change of 20%, against a bar of 13% and 44% for predicting no change", "least_change_taken_as_resolved": "22%"}, "refractive index": {"bar": "missed, with an error in a change of 11%, against a bar of 3.5% and 22% for predicting no change", "least_change_taken_as_resolved": "13%"}, "mean bond length": {"bar": "missed, with an error in a change of 2.7% among films, against a bar of 2% and 22% for predicting no change", "least_change_taken_as_resolved": "4%"}, "mean coordination number": {"bar": "missed, with an error in a change of 13% (15% among films), against a bar of 10% and 69% for predicting no change", "least_change_taken_as_resolved": "17%"}}, "failed": {"Tauc gap, between like materials": "an error in a change of 29%, against a bar of 9% and 24% for predicting no change"}}, "atoms_in_the_cell": {"As": 27, "In": 19, "Te": 52}, "density_g_per_cm3": 5.531, "youngs_modulus_gpa": 21.852, "mean_coordination": 3.02, "mean_bond_length_angstrom": 2.765, "formation_energy_ev_per_atom": -0.096, "static_dielectric_constant": 23.517, "refractive_index": 3.917, "tauc_gap_ev": 0.756, "bulk_modulus_gpa": 18.127, "shear_modulus_gpa": 8.41, "electronic_dielectric_constant": 13.584, "hse06_gap_between_levels_at_gamma_ev": 0.924, "failures": [], "structure_from_the_learned_potential": {"cubic_cell_side_angstrom": 14.645, "positions_angstrom": {"As": [[7.284, 10.218, 10.865], [7.59, 13.78, 11.365], [7.945, 6.447, 4.519], [8.621, 8.545, 5.675], [0.364, 11.851, 6.793], [11.804, 7.048, 13.507], [3.637, 13.952, 3.097], [4.855, 10.719, 3.332], [7.349, 1.328, 10.303], [0.302, 10.51, 9.912], [9.931, 13.731, 10.668], [5.886, 0.173, 3.61], [3.865, 1.432, 0.583], [1.547, 12.406, 8.85], [6.335, 9.452, 5.649], [1.55, 10.968, 4.174], [6.234, 1.115, 1.299], [4.76, 12.674, 10.038], [7.103, 12.294, 9.459], [3.632, 12.249, 4.864], [9.943, 1.149, 9.18], [6.162, 3.534, 1.88], [13.733, 9.982, 7.753], [2.911, 9.195, 3.049], [4.474, 3.779, 0.074], [10.815, 0.502, 12.526], [10.645, 5.343, 12.174]], "In": [[9.023, 6.493, 2.111], [0.016, 11.332, 14.435], [10.862, 9.276, 10.527], [5.618, 5.967, 7.272], [13.727, 2.725, 4.263], [11.917, 7.883, 4.588], [12.706, 13.682, 2.478], [6.738, 2.11, 6.354], [1.389, 6.38, 14.379], [10.538, 1.041, 4.913], [13.628, 14.039, 6.591], [3.679, 2.333, 9.17], [14.198, 3.581, 12.789], [3.624, 8.699, 11.939], [2.238, 3.63, 5.669], [14.498, 6.466, 10.263], [6.907, 6.527, 13.699], [9.728, 4.707, 5.773], [0.917, 0.113, 11.893]], "Te": [[4.55, 2.815, 4.381], [0.026, 1.32, 14.213], [9.293, 14.579, 14.572], [8.826, 2.356, 12.24], [12.286, 12.455, 13.185], [13.436, 13.245, 10.51], [8.819, 0.067, 7.138], [1.047, 1.878, 9.75], [4.265, 12.221, 1.191], [6.817, 9.789, 0.89], [5.379, 6.493, 4.548], [3.761, 11.164, 8.219], [11.554, 13.043, 4.979], [13.299, 8.533, 11.904], [11.951, 2.914, 6.554], [10.69, 12.321, 0.981], [14.258, 8.709, 3.293], [0.669, 13.003, 1.956], [1.951, 12.225, 12.48], [5.183, 7.493, 1.105], [5.203, 11.093, 12.272], [1.815, 5.068, 11.91], [1.019, 0.958, 5.342], [2.018, 8.493, 9.593], [8.403, 2.632, 4.053], [11.996, 1.753, 2.311], [6.266, 8.557, 8.163], [12.628, 0.794, 8.847], [11.318, 5.417, 3.322], [9.937, 9.655, 3.72], [0.424, 5.155, 4.205], [2.777, 4.949, 1.699], [7.673, 12.727, 3.532], [11.33, 10.904, 8.3], [13.368, 5.463, 0.239], [11.496, 6.943, 7.246], [4.118, 0.432, 12.767], [7.308, 11.927, 6.174], [9.374, 6.866, 10.51], [9.358, 10.977, 12.269], [5.3, 2.677, 11.533], [2.456, 8.768, 5.593], [4.86, 0.389, 7.633], [2.075, 9.065, 14.305], [3.077, 4.914, 8.083], [12.449, 4.201, 10.675], [9.041, 8.347, 14.622], [14.128, 6.051, 7.489], [5.491, 6.673, 11.326], [12.763, 9.566, 1.147], [7.713, 4.223, 8.021], [8.276, 4.36, 0.316]]}}, "structure_relaxed_by_dft": {"cubic_cell_side_angstrom": 14.819, "positions_angstrom": {"As": [[7.297, 10.486, 10.783], [7.651, 13.992, 11.478], [8.083, 6.455, 4.682], [8.499, 8.598, 5.863], [0.446, 11.967, 6.935], [11.968, 7.064, 13.737], [3.979, 14.165, 3.115], [4.882, 10.68, 3.236], [7.551, 1.421, 10.518], [0.238, 10.495, 10.041], [10.012, 13.912, 10.735], [6.215, 0.419, 3.422], [4.022, 1.633, 0.552], [1.452, 12.5, 9.124], [6.051, 9.124, 5.747], [1.272, 10.609, 4.164], [6.428, 1.338, 1.104], [4.722, 12.972, 10.226], [7.055, 12.655, 9.495], [4.078, 12.371, 4.86], [10.057, 1.123, 9.17], [6.356, 3.756, 1.753], [13.958, 10.048, 7.793], [2.93, 9.132, 3.064], [4.58, 4.003, 0.004], [10.921, 0.384, 12.708], [10.811, 5.334, 12.403]], "In": [[8.985, 7.044, 2.17], [0.094, 11.52, 14.605], [11.022, 9.294, 10.63], [5.668, 5.787, 7.573], [13.871, 2.634, 4.253], [11.889, 8.117, 4.758], [12.865, 13.769, 2.467], [6.858, 2.061, 6.542], [1.528, 6.445, 14.534], [10.596, 0.945, 4.962], [13.878, 14.161, 6.681], [3.665, 2.338, 9.338], [14.413, 3.607, 13.111], [3.638, 8.896, 12.057], [2.276, 3.617, 5.665], [14.708, 6.455, 10.403], [7.201, 6.844, 13.796], [9.917, 4.762, 5.886], [0.73, 0.065, 12.051]], "Te": [[4.779, 3.179, 4.558], [14.786, 1.259, 14.436], [9.343, 14.556, 14.732], [8.959, 2.296, 12.556], [12.403, 12.488, 13.364], [13.443, 13.388, 10.644], [8.919, 14.717, 7.182], [1.028, 1.855, 9.929], [4.306, 12.342, 1.23], [7.239, 10.274, 0.418], [5.425, 6.577, 4.83], [3.739, 11.44, 8.415], [11.818, 13.164, 5.049], [13.431, 8.536, 12.079], [12.085, 2.826, 6.573], [10.793, 12.377, 1.02], [14.382, 8.68, 3.338], [0.694, 13.05, 2.087], [1.945, 12.41, 12.594], [5.963, 7.978, 1.342], [5.287, 11.276, 12.335], [1.847, 5.043, 12.082], [1.06, 0.936, 5.331], [2.03, 8.575, 9.681], [8.505, 2.716, 4.23], [12.05, 1.67, 2.358], [6.048, 8.466, 8.312], [12.745, 0.805, 8.883], [11.335, 5.724, 3.347], [9.763, 9.777, 3.834], [0.353, 5.082, 4.209], [2.883, 5.027, 1.71], [7.797, 13.076, 3.434], [11.487, 10.822, 8.332], [13.644, 5.577, 0.323], [11.67, 6.948, 7.393], [4.102, 0.629, 12.906], [6.545, 12.537, 5.842], [9.534, 6.855, 10.731], [9.437, 11.129, 12.192], [5.406, 2.73, 11.642], [2.405, 8.651, 5.638], [4.843, 0.431, 7.74], [2.215, 9.159, 14.506], [3.015, 4.899, 8.177], [12.658, 4.176, 10.959], [9.435, 8.626, 14.564], [14.281, 5.996, 7.599], [5.516, 6.823, 11.593], [12.972, 9.751, 1.216], [7.874, 4.171, 8.221], [8.469, 4.684, 0.392]]}}, "run_times": ["melt and quench on a learned NEP in LAMMPS, and an anneal on PET-MAD-S 1.6, 6 runs (98 to 102 atoms): 932 to 1,314 s each on 4 vCPUs (AMD EPYC).", "r²SCAN+rVV10 relaxation in VASP, 6 runs (98 to 102 atoms): 982 to 2,894 s each on 16 vCPUs (AMD EPYC, Intel Xeon).", "r²SCAN response to a field in VASP, 4 runs (98 to 102 atoms): 1,472 to 3,027 s each on 16 vCPUs (AMD EPYC, Intel Xeon).", "r²SCAN+rVV10 force constants in VASP, 4 runs (98 to 102 atoms): 721 to 1,055 s each on 16 vCPUs (AMD EPYC, Intel Xeon).", "r²SCAN+rVV10 elastic constants in VASP, with no result: 1,414 s on 16 vCPUs (AMD EPYC).", "HSE06 levels in VASP, 4 runs (98 to 102 atoms): 153 to 259 s each on 16 vCPUs (AMD EPYC, Intel Xeon).", "r²SCAN optical spectrum in VASP, 4 runs (98 to 102 atoms): 486 to 847 s each on 16 vCPUs (AMD EPYC).", "r²SCAN+rVV10 elastic constants in VASP, 5 runs (98 to 102 atoms): 887 to 1,939 s each on 16 vCPUs (AMD EPYC)."]}